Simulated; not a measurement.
{"formula": "Ba5In4Te4S7", "space_group": "Imm2", "property": "relaxed structure and ground state", "method": {"name": "r²SCAN", "program": "ABINIT 10.8.3", "in_general": "The crystal is relaxed with density functional theory in ABINIT, a plane-wave PAW code, using r²SCAN, a meta-GGA functional, with spin. DFT starts from a learned potential's guess (PET-MAD or PET-OMat) where that lies near the starting structure, and from the starting structure too where the guess goes far. A few collinear magnetic orders are tried wherever a moment survives, and the relaxation keeps the starting symmetry unless such an order lowers it. All this is at 0 K, for perfectly ordered crystals, without zero-point energy, spin–orbit coupling, a Hubbard U or long-range dispersion forces. ABINIT's PAW files are the JTH set, which was made with PBE.", "caveats": ["Spin–orbit coupling, which is left out, may narrow this gap. In our tests on 257 tellurides, pooled over methods from PBE and r²SCAN to hybrids and G₀W₀, it took 0.2 eV off the gap in the median, and up to 0.6."]}, "values": {"volume_Å3_per_atom": 32.59, "density_g_per_cm3": 4.79, "formation_energy_eV_per_atom": -1.553, "band_gap_eV": 1.64, "least_direct_gap_eV": 1.64, "magnetic_order": "none"}, "structure": {"cell": {"a": 4.419, "b": 39.587, "c": 7.451}, "sites": [["Ba", "2a", 0, 0, 0], ["Ba", "4d", 0, 0.1134, 0.1499], ["Ba", "4d", 0, 0.1842, 0.649], ["In", "4d", 0, 0.3023, 0.6263], ["In", "4d", 0, 0.4464, 0.0082], ["Te", "4d", 0, 0.0886, 0.6477], ["Te", "4d", 0, 0.2399, 0.0605], ["S", "2b", 0, 0.5, 0.1812], ["S", "4d", 0, 0.3412, 0.8796], ["S", "4d", 0, 0.3474, 0.3975], ["S", "4d", 0, 0.4479, 0.6767]], "relaxed_in": "r²SCAN", "starting_structure": "a measured one from the Crystallography Open Database", "before_relaxation": {"space_group": "Imm2", "cell": {"a": 4.376, "b": 39.11, "c": 7.345}, "sites": [["Ba", "2a", 0, 0, 0], ["Ba", "4d", 0, 0.1141, 0.1521], ["Ba", "4d", 0, 0.1851, 0.652], ["In", "4d", 0, 0.3017, 0.6329], ["In", "4d", 0, 0.4457, 0.0138], ["Te", "4d", 0, 0.0891, 0.6554], ["Te", "4d", 0, 0.2405, 0.0737], ["S", "2b", 0, 0.5, 0.1836], ["S", "4d", 0, 0.3414, 0.8857], ["S", "4d", 0, 0.3464, 0.3995], ["S", "4d", 0, 0.4477, 0.6741]]}}, "measured": ["Measured at an unlisted temperature: a = 4.376 Å, b = 39.110 Å and c = 7.345 Å (Tan et al., Dalton Transactions, 2015; COD 7034476). The relaxed volume is 3.7% larger. In the measured cell, the relaxed fractional coordinates put every atom within 0.07 Å of its measured place."], "notes_on_the_results": {"notes": ["Relaxed Ba₅In₄Te₄S₇: space group Imm2, 20 atoms in the primitive cell, 32.59 Å³ per atom, 4.79 g/cm³", "Neighbours: Ba1 has 6 S (2 at 3.24 and 4 at 3.30 Å) and 2 Te at 4.38 Å. Ba2 has 6 S (4 at 3.29 and 2 at 3.32 Å) and 2 Te at 3.84 and 3.87 Å. Ba3 has 4 S (2 at 3.14 and 2 at 3.15 Å) and 4 Te (2 at 3.78 and 2 at 3.79 Å). In1 has 2 S at 2.44 and 2.47 Å (94° apart) and 2 Te at 2.81 Å [InS₂Te₂, with angles of 94, 103, 108 and 121°]. In2 has 2 S at 2.47 and 2.48 Å (120° apart) and 2 Te at 2.81 Å [InS₂Te₂ tetrahedron, angles 103 to 120°]. Te1 has 2 In at 2.81 Å (104° apart) and 4 Ba (3 at 3.78 to 3.87 and 1 at 4.38 Å). Te2 has 2 In at 2.81 Å (103° apart) and 3 Ba (1 at 3.78 and 2 at 3.79 Å). S1 has 2 In at 2.48 Å (117° apart) and 2 Ba at 3.24 Å. S2, S3 and S4 have 1 In at 2.44 to 2.47 Å and 4 Ba at 3.14 to 3.32 Å.", "Formation energy: −1.553 eV per atom, from bcc Ba (space group Im-3m), fcc In (space group Fm-3m), trigonal Te (space group P3_121) and orthorhombic S₈ (space group Fddd).", "Magnetism: no moments survive from a start with parallel spins.", "Band gap (r²SCAN): 1.64 eV, direct, at Γ. The valence bands are as high at the zone-boundary point k = (0, 1, 0), to within 0.01 eV. Spin–orbit coupling, which is left out, may narrow this gap. In our tests on 257 tellurides, pooled over methods from PBE and r²SCAN to hybrids and G₀W₀, it took 0.2 eV off the gap in the median, and up to 0.6. Here k is in the reciprocal axes of the conventional cell."]}, "run_times": {"this_calculation": ["ABINIT, r²SCAN single point, 2 runs (20 atoms): 12 min (15 k-points, spin-polarised, light settings) and 14 min (48 k-points) on 16 vCPUs (AMD EPYC).", "The learned potential PET-OMat, finite-difference Hessian to precondition DFT's relaxation (20 atoms): 9 s on 4 vCPUs (Intel Xeon).", "ABINIT, r²SCAN relaxation (20 atoms, 15 k-points, 3 steps): 21 min on 16 vCPUs (AMD EPYC).", "ABINIT, r²SCAN single point with band energies (20 atoms, 15 k-points, bands at 46 k-points): 18 min on 16 vCPUs (AMD EPYC).", "Together these used 17 vCPU-hours."]}}